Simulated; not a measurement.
{"formula": "SrGaTaO5", "space_group": "C2/c", "property": "point defect", "of": {"defect": "O vacancy", "site": ["O", "8f", 0.2003, 0.4402, 0.9129]}, "method": {"name": "HSE06 supercell at one k-point, with the atoms held where r²SCAN left them after a search in PBEsol, and corrected for its size", "program": "VASP 6.6.1, with our DFT code for the band gap and the permittivities, and pydefect 0.10.1 for the correction", "known_error": "Seven anion vacancies' levels were 0.5 eV from measured ones on average."}, "notes": ["In such a compound of Ta, HSE06's gap may be too wide as well as too narrow, and the levels' depths err with it.", "The remaining notes are on the crystal's structure and ground state.", "In a wide-gap oxide of Ti, V, Nb, Ta, Mo or W, the gap in r²SCAN is typically 0 to 15% below the measured edge of absorption, by our tests."], "caution": "Some of these results are doubtful; see the notes after them.", "values": {"host_band_gap_eV": 5.22, "stable_charges": [2, 0], "further_charges_may_be_stable": true, "transition_levels": [{"charges": "+2/0", "above_valence_band_eV": 3.42, "below_conduction_band_eV": 1.8}]}, "structure": {"cell": {"a": 6.912, "b": 9.239, "c": 7.482, "beta": 113.98}, "sites": [["Sr", "4e", 0, 0.3301, 0.25], ["Ga", "4e", 0, 0.6864, 0.25], ["Ta", "4a", 0, 0, 0], ["O", "4e", 0, 0.062, 0.25], ["O", "8f", 0.0961, 0.2008, 0.5999], ["O", "8f", 0.2003, 0.4402, 0.9129]], "relaxed_in": "r²SCAN", "starting_structure": "a calculated one from the Alexandria database"}, "ground_state": {"method": "r²SCAN", "program": "our DFT code", "energy_above_hull_meV_per_atom": 0, "magnetic_order": "none"}, "notes_on_the_results": {"notes": ["Charges from +2 to 0 were calculated, in a supercell of 80 atoms whose images lie 10.5 Å apart. There, at one mean-value k-point, away from Γ, VASP relaxed ten defect structures with PBEsol, and then, with r²SCAN, the best at each charge that the defect held. A relaxation stops, often at its first step in the second functional, once it is predicted to gain under 4 meV more in the first or 8 meV in the second, and that gain is counted. One that runs out of steps may have up to 50 meV left. The size correction (after Kumagai and Oba) uses a static permittivity of 13 to 38 by axis. Of three sites it is on the one that is lowest at a charge of +2, by 0.32 and 0.68 eV in PBEsol. Its other charges were started only there, and on another site its levels may differ.", "VASP then ran HSE06 on three of the defect's structures and on the perfect cell, with the atoms held. Those are the states that were stable in r²SCAN or might become so, and the hybrid hasn't tested any other charge. The valence-band top is the perfect cell's highest level, moved by r²SCAN's step from its k-point to the true top, and the gap of 5.2 eV is HSE06's by our DFT code. These values leave out spin–orbit coupling, which narrows the ground state's gap by 0.05 eV.", "As the Fermi level rises through the gap, the defect's charge goes from +2 to 0. (+2/0) lies 3.42 eV above the valence-band top and 1.80 eV below the conduction-band bottom. It takes more than one electron at once (negative U), and there the charge +1 lies 0.38 eV higher. No negative state was found to be stable in the gap.", "Counting from the valence-band top, the study from r²SCAN's energies, in the same gap, has (+2/0) at 3.30 eV.", "At a charge of +2, its nearest Ga (at first 1.84 Å away) moves about 0.95 Å outwards, and its nearest Ta (at first 1.98 Å away) moves about 0.4 Å outwards. At a charge of 0, its nearest Ga (at first 1.84 Å away) moves about 0.4 Å inwards, and its nearest Ta (at first 1.98 Å away) moves about 0.1 Å outwards.", "No run was made at a negative charge, since the search stops where PBEsol shows no level of the defect's own for more electrons, so such a state isn't ruled out."]}, "run_times": {"this_property": ["Our DFT code, r²SCAN single point (16 atoms, 45 k-points): 3 s on 4 vCPUs (AMD EPYC 9R05).", "Our DFT code, HSE06 single point with band energies (16 atoms, 24 k-points, bands at 1 k-point): 41 s on 16 vCPUs (AMD EPYC).", "Our DFT code, r²SCAN single point with band energies (16 atoms, 100 k-points, bands at 4 k-points): 12 s on 4 vCPUs (Intel Xeon 6975P-C).", "Our DFT code, r²SCAN DFPT Γ-point phonons, permittivity and Born charges with their ground state (16 atoms, 45 k-points, further k-points of its own for the field's response): 27 s on 16 vCPUs (AMD EPYC).", "pydefect, finite-size charge corrections, 10 runs: 2 to 4 s each on 4 vCPUs, summing to 27 s.", "Its runs, timed or not, include those on the perfect crystal, and the semilocal search for the defect's structures."]}}